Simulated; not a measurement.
{"property": "binding of a point defect to a dislocation", "host": "GaAs", "host_structure": "zinc-blende", "dislocation": "Frank partial of vacancy type", "burgers_vector": "1/3⟨111⟩, 3.27 Å long", "line": "⟨110⟩", "fault_plane": "{111}", "core": "As core", "form": "a bonding that the learned potential proposed, split or spread over 10 Å", "defect": "Zn in place of Ga", "series": ["Substitutes for Ga, and its vacancy, at the Frank partial of vacancy type (As core) in GaAs, by defect", "Zn in place of Ga at the dislocations of GaAs, by dislocation"], "definition": "The defect's energy in the perfect crystal less that at its best place found at the core, each over the same cell without it, so that a positive value means attraction. The defect is defined by the atoms added and removed, and may take any shape. The main value has the Fermi level 58% of the way up each method's own gap, which is about as near to the middle as the clean cores stay neutral in both r²SCAN and HSE06, and on each side the charge that HSE06 makes stable there, among those found. The cores' own bands keep their filling.", "cell": "A periodic cell of 616 atoms, 16.0 Å long along the line, has two straight dislocations of opposite sign, joined by a ribbon of intrinsic stacking fault. Each lies 18 Å from the nearest other, and the cell was strained to cancel its mean stress, except along the line. The two cores are chemically unlike, and can carry opposite charges, which shifts each one's electrostatic potential. One dislocation takes the defect.", "method": "Plane-wave PAW DFT in our DFT code, at 0 K, with no vibrations or spin–orbit coupling. Every run has a cutoff of 330 eV (the middle of its fade, and below the program's default for many elements), with our DFT code's larger frozen core for As, and Gaussian smearing of 0.01 eV. r²SCAN relaxed the structures, at its own lattice. The values in HSE06 and a dielectric-dependent r²SCAN hybrid (8.6% exact exchange, which is 1/ε∞ in r²SCAN) are single points on those. Each supercell's energy follows our DFT code's search for lower electronic states, magnetic ones included. The reference is a perfect supercell of 576 atoms with the same length along the line. Forces are under 0.02 eV/Å, at the k-point (¼, ¼, ¼). Charged cells have Kumagai and Oba's correction, with r²SCAN's static permittivity (a mean of 13.7), and the two cells are aligned by the potential at the atoms farthest from the cores. A charge counts only where our own test finds its carriers bound to the defect, and not spread through the cell or along a core. A carrier that only a hybrid's own relaxation would trap is missed.", "search": "At the core the learned potential PET-MAD made 63 relaxations, from unlike sites and from random leaps. At each charge of the main search another learned potential relaxed 43 starts. DFT relaxed 33 structures: the lowest of those and some sites picked for their strain or bonding, and at other charges its own lowest and some with a bond opened, and some in or beside the form in which the clean core traps a pair of carriers. The perfect crystal was searched likewise, with 4 in DFT.", "known_errors": "This kind of calculation missed its small check against measurements. In Si, r²SCAN binds neutral O 44% and neutral B 90% more strongly than measured, and neutral Au 53% more weakly, though measurements average over sites. A weaker check of sites, mostly against images of nitride alloys, passed with 9 of 10: in eight cases in GaN, AlN and diamond (four from one experiment) r²SCAN puts the solute on the observed side of the core, as its size alone would, and in GaN it picks the dislocation that gathers more Al, but not the one that gathers more Mg. Binding energies in other hosts, and the charge levels, are unchecked. In 15 repeats, a cell with 1.8 times the atoms changed r²SCAN's binding by 0.025 eV (3%) on average, and by up to 0.08 eV (20%) for a charged dopant in GaAs. In 5, a longer line changed it by 0.016 eV (1%) on average. In 29 random cases, two searches from different seeds, one twice as wide and neither with exchanges of atoms, gave main values within 0.05 eV in 25. For a vacancy and an interstitial in SiC they differed by 0.6 and 0.7 eV (19 and 66%). In 6 cases the energy at some charge differed by over 0.1 eV, so the other charges and the levels are less sure. On 67 bindings in 14 semiconductors, r²SCAN in VASP differed by 0.024 eV (2%) on average, and at most by 0.18 eV (43%), for Cu in InP. That leaves out five in which VASP ended in another spin state, and those in which it gave no value. In 58 tests of r²SCAN, PBEsol and RPBE on small cells, these settings gave forces within 0.5% of those at 600 eV with the default cores.", "doubts": ["A charged defect's binding here includes the electrostatic potential of a charged line, which depends on the distance to the other core, and in a real crystal on its screening.", "Some of these results are doubtful; see the notes after them."], "charge": {"at_the_core": 1, "in_the_perfect_crystal": -1}, "binding_energy_eV": {"r²SCAN": 0.66, "HSE06": 0.73, "dielectric-dependent r²SCAN hybrid": 0.64}, "agreement": "All find attraction. They span 0.09 eV, or 13% of their mean size.", "by_charge": {"+3": {"r²SCAN at the core": "leaves holes in a band", "r²SCAN in the perfect crystal": "not calculated"}, "+1": {"r²SCAN at the core": "4 As at 2.43–2.65 Å, 0.0 μB", "r²SCAN in the perfect crystal": "leaves holes in a band"}, "0": {"r²SCAN at the core": "4 As at 2.42–2.65 Å, 1.0 μB", "r²SCAN in the perfect crystal": "leaves holes in a band"}, "−1": {"r²SCAN at the core": "4 As at 2.50–2.62 Å, 0.0 μB", "r²SCAN in the perfect crystal": "4 As at 2.43–2.44 Å, 0.0 μB", "binding_eV": {"r²SCAN": 0.4, "HSE06": 0.45}}}, "charge_levels": {"about": "Transitions between the charges that count, in eV above the perfect crystal's valence edge, so with no shallow, hydrogen-like ones. HSE06 has only the charges that r²SCAN makes stable, or nearly so, in or near its gap, at the core or in the crystal. The core's are given only within the window in which the clean core stays neutral, as judged by the clean array's bands and by opening or forming a bond to trap two carriers, with like trials of one. Here it's narrowed by a deeper trap, which separate runs found by relaxing a guest's charged form without the guest.", "r²SCAN": {"crystal's_gap": 0.96, "in_the_perfect_crystal": "none found", "window": [0.5, 0.77], "at_the_core": {"+1/−1": 0.68}, "binding_eV_with_the_Fermi_level_at_the_window's_ends": [0.77, 0.4]}, "HSE06": {"crystal's_gap": 1.36, "in_the_perfect_crystal": "none found", "window": [0.74, 1.06], "at_the_core": {"+1/−1": 0.93}, "binding_eV_with_the_Fermi_level_at_the_window's_ends": [0.83, 0.45]}}, "by_place": {"about": "r²SCAN's binding at each unlike place that it relaxed, with the charge −1 there and in the perfect crystal.", "columns": ["x from the core's middle (Å)", "y", "the clean site's volume (% over the crystal's)", "nearest atoms", "binding (eV)"], "rows": [[-3.1, -2.5, 16.5, "4 As at 2.50–2.62 Å", 0.4], [-3.2, -2.6, 11.2, "4 As at 2.45–2.58 Å", 0.28], [-1.9, 4.5, 5.7, "4 As at 2.39–2.56 Å", 0.22], [-0.8, 1.6, 2.6, "4 As at 2.41–2.63 Å", 0.09], [10.6, 9.0, -0.2, "4 As at 2.43–2.44 Å", 0.03, "between the dislocations"], [-0.6, 0.6, 2.6, "4 As at 2.39–2.70 Å", -0.01], [-0.6, 0.6, 2.6, "4 As at 2.42–2.62 Å", -0.1], [3.4, -0.7, -5.8, "4 As at 2.41–2.48 Å", -0.29]]}, "structures_in_r²SCAN": {"about": "Of the main states. Atoms are given in Å from the guest, with z along the line, and at the core y normal to {111}. The crystal's nearest neighbours are 2.45 Å apart. A Löwdin charge depends on its basis, and suits only a comparison of the two places.", "clean_core": {"period_ang": 8.02, "in_8.02_ang_of_line": {"rings_of_3_4_5_or_7_atoms": {"5": 7, "7": 7}, "atoms_without_their_four_usual_neighbours": {"As bonded to 1 As and 2 Ga": 1, "As bonded to 1 As and 3 Ga": 5, "As bonded to 3 Ga": 1}}, "shortest_and_longest_bonds_ang": {"Ga–As": [2.4, 2.64], "As–As": [2.52, 2.53]}, "least_and_greatest_bond_angle_deg": [88, 135]}, "at_the_core": {"ang_from_the_core's_middle": 0.8, "side": "away from the extra half-plane (stretched)", "clean_site's_Voronoi_volume_percent_over_the_crystal's": 2.6, "clean_site's_neighbours": {"As": 4}, "electron's_potential_energy_at_the_clean_site_over_the_far_atoms'_eV": -0.0, "nearest_atoms": "4 As at 2.43–2.65 Å", "ang_off_its_site": 1.05, "host_atoms_that_moved_over_0.3_bonds": 3, "Lowdin_charge_e": 1.22, "moment_added_to_the_cell_muB": 0.0, "charge_correction_eV": 0.04, "atoms": ["Zn 0.00 0.00 0.00", "As 0.67 0.99 -2.11", "As -2.33 -0.77 -0.29", "As 1.80 -1.67 0.57", "As 0.62 1.53 2.07", "Ga -3.44 0.21 1.68", "Ga 0.18 -0.08 3.86", "Ga -0.88 2.83 -2.59", "As 1.87 -1.76 3.04", "Ga 3.05 1.97 1.79", "Ga 0.20 -0.25 -4.16", "Ga -2.62 -3.25 -0.36", "Ga -3.50 0.10 -2.31", "Ga 2.99 1.90 -2.26", "Ga 4.14 -1.17 -0.12", "As 4.18 1.23 -0.24", "Ga 1.79 -4.02 -0.22"]}, "in_the_perfect_crystal": {"nearest_atoms": "4 As at 2.43–2.44 Å", "ang_off_its_site": 0.0, "host_atoms_that_moved_over_0.3_bonds": 0, "Lowdin_charge_e": 1.26, "moment_added_to_the_cell_muB": 0.0, "charge_correction_eV": 0.06, "atoms": ["Zn 0.00 0.00 0.00", "As 1.15 -0.81 1.99", "As 1.15 -0.81 -1.99", "As 0.00 2.44 0.00", "As -2.30 -0.81 0.00", "Ga 0.02 -0.02 3.99", "Ga 3.44 -0.02 2.01", "Ga 1.16 -3.24 2.01", "Ga 0.02 -0.02 -3.99", "Ga 2.28 3.27 0.00", "Ga -1.14 3.27 1.97", "Ga -2.33 -3.24 0.00", "Ga -3.47 -0.02 1.97", "Ga 3.44 -0.02 -2.02", "Ga 1.16 -3.24 -2.02", "Ga -1.14 3.27 -1.98", "Ga -3.47 -0.02 -1.98"]}}, "notes_on_the_results": {"doubts": ["With the guest replaced by Ga again, the dislocation relaxed up to 0.13 eV below the clean cell in r²SCAN. In every method such a fall is taken off the binding of each state whose core has changed in that way, which for the main one is 0.13 eV in r²SCAN, 0.16 eV in HSE06 and 0.14 eV in the dielectric-dependent r²SCAN hybrid. A state that is only about halfway there is unsure by the whole fall, and a level includes any difference between its two charges' falls."]}, "run_times": ["r²SCAN relaxation of the host alone in the dipole's cell, with a search for lower electronic states, in our DFT code (616 atoms): 56 s on one H200.", "a search of a defect's sites and shapes, with the learned potential PET-MAD, 2 runs (576 to 616 atoms): 152 to 209 s each on 16 vCPUs (AMD EPYC, Intel Xeon).", "r²SCAN relaxation of the defect in the dipole's cell, with a search for lower electronic states, in our DFT code, 33 runs (616 atoms): 54 to 138 s each on one H100.", "relaxations with a learned potential, and not DFT, 7 runs (576 to 616 atoms): 2 to 10 s each on one shared H100.", "r²SCAN relaxation of the host after the guest has left, in the dipole's cell, with a search for lower electronic states, in our DFT code, 3 runs (616 atoms): 60 to 74 s each on one H100.", "HSE06 single point of the defect in the dipole's cell, with a search for lower electronic states, in our DFT code, 3 runs (616 atoms): 115 to 124 s each on one H100.", "HSE06 single point of the host alone in the dipole's cell, with a search for lower electronic states, in our DFT code (616 atoms): 108 s on one H200.", "HSE06 single point of the host after the guest has left, in the dipole's cell, with a search for lower electronic states, in our DFT code (616 atoms): 117 s on one H100.", "r²SCAN relaxation of carriers that the clean core traps, in the dipole's cell, with a search for lower electronic states, in our DFT code, 2 runs (616 atoms): 76 to 83 s each on one H200.", "HSE06 single point of carriers that the clean core traps, in the dipole's cell, with a search for lower electronic states, in our DFT code (616 atoms): 102 s on one H200.", "r²SCAN relaxation of carriers that the clean core traps, in the dipole's cell, with a search for lower electronic states, in our DFT code, 6 runs (616 atoms): 65 to 167 s each on one H100.", "HSE06 single point of carriers that the clean core traps, in the dipole's cell, with a search for lower electronic states, in our DFT code, 2 runs (616 atoms): 119 to 142 s each on one H100.", "dielectric-dependent r²SCAN hybrid single point of the defect in the dipole's cell, with a search for lower electronic states, in our DFT code (616 atoms): 158 s on one H100.", "dielectric-dependent r²SCAN hybrid single point of the host alone in the dipole's cell, with a search for lower electronic states, in our DFT code (616 atoms): 134 s on one H200.", "dielectric-dependent r²SCAN hybrid single point of the host after the guest has left, in the dipole's cell, with a search for lower electronic states, in our DFT code (616 atoms): 159 s on one H100.", "r²SCAN relaxation of the host alone in the perfect supercell, with a search for lower electronic states, in our DFT code (576 atoms): 41 s on one H100.", "r²SCAN relaxation of the defect in the perfect supercell, with a search for lower electronic states, in our DFT code, 4 runs (576 atoms): 44 to 91 s each on one H100.", "HSE06 single point of the defect in the perfect supercell, with a search for lower electronic states, in our DFT code (576 atoms): 99 s on one H100.", "HSE06 single point of the host alone in the perfect supercell, with a search for lower electronic states, in our DFT code (576 atoms): 87 s on one H200.", "dielectric-dependent r²SCAN hybrid single point of the defect in the perfect supercell, with a search for lower electronic states, in our DFT code (576 atoms): 128 s on one H100.", "dielectric-dependent r²SCAN hybrid single point of the host alone in the perfect supercell, with a search for lower electronic states, in our DFT code (576 atoms): 114 s on one H200."]}